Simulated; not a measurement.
{"material": "amorphous SiO₂/largely crystalline HfO₂ with an oxide layer of 75% Sr and 25% Al", "family": "dipole layers between amorphous silica and largely crystalline hafnia", "design": {"dopant": "Al", "codopant": "Sr", "share": 75}, "added_cations_1e14_per_cm2": {"Al": 1.81, "Sr": 5.44}, "method": "Learned potentials made this structure. NEP89 quenched the two films, and PET-MAD relaxed them, and then, with every mass set to 25 u, melted the middle of the stack at 5000 K, held it at 3200 K for 4.5 ps, cooled it to 1400 K in 9 ps and then to 100 K, and relaxed it. r²SCAN at 500 eV (PAW, Γ point, dipole correction) then relaxed it for up to 12 steps, towards 0.12 eV/Å. Atoms tagged 0 stayed where the potentials put them, and those tagged 2 moved as one body. The undoped stacks' and crystalline oxides' values were calculated beforehand in the DFT code, with the same PAW files. A threshold shift is the vacuum step of a blank, which is the same stack with a layer of HfO₂, less this stack's.", "check_against_measurements": "This method missed its check: for six elements, differences between mean shifts were 0.32 V off, where 0.25 was allowed and predicting no change gives 0.44. That supports a large change's direction, and not its size. The other quantities are unchecked. Measured with Al alone, in other stacks: +40 mV for each 10¹⁴/cm² (Suarez-Segovia et al., IEEE Electron Device Letters), and +0.12 V for 0.56 nm of its oxide (Zheng et al., IEEE Transactions on Electron Devices, 2022). Measured with Sr alone, in other stacks: the most negative of five caps of unknown dose (Kirsch et al., Applied Physics Letters, 2008), whose shifts were 0.25 to 0.6 V in size (Sivasubramani et al., VLSI Symposium 2007).", "limits": "There is no silicon channel, gate metal or fixed charge, and the layer was put at the interface by hand. The potentials have no explicit long-range electrostatics. PET-MAD's energies favour large dipoles more than r²SCAN's do, so it probably exaggerates differences between layers. The slab's free faces can set its gap. The melt's height is fixed by an assumed volume for each oxide, which the added thickness mostly repeats.", "note": "This is one small glass. Its step scatters from glass to glass by 0.6 to 1.2 V, depending on the layer, so only the mean of many is a prediction. A state's shares are as the DFT code divides it among the atoms, and another division would give other shares.", "zero_of_the_shifts": "The blank only adds HfO₂ to HfO₂, which should shift nothing, yet its vacuum step lies 0.26 ± 0.05 V from that of the stack with no layer, for an unknown cause. So the zero of these shifts is unsure by about that much, and those from the blank were mostly more negative than the measured ones.", "threshold_shift_of_all_cells_V": {"mean": -0.864, "standard_error": 0.083, "cells": 128, "mean_from_the_stack_with_no_layer": -0.599}, "r2SCAN": {"vacuum_step_hafnia_less_silica_eV": -0.594, "slab_gap_eV": 4.167, "highest_filled_state_shares": {"Si": 0.0, "O": 0.96, "Hf": 0.03, "Sr": 0.01, "Al": 0.01}, "lowest_empty_state_shares": {"Si": 0.05, "O": 0.59, "Hf": 0.15, "Sr": 0.19, "Al": 0.01}, "threshold_shift_V": -1.201, "largest_force_left_eV_per_angstrom": 0.106, "dopants": {"Al": {"effective_coordination_number": 4.43, "oxygen_bond_angstrom": 1.818, "share_of_its_oxygens_on_Si": 0.22, "share_of_its_oxygens_on_Hf": 0.78}, "Sr": {"effective_coordination_number": 4.92, "oxygen_bond_angstrom": 2.526, "share_of_its_oxygens_on_Si": 0.5, "share_of_its_oxygens_on_Hf": 0.62}}, "Si_O_Si_bridges": 43, "oxygens_on_one_Si": 10, "O_O_bonds": 0}, "structure_from_the_learned_potentials": {"cell_angstrom": [10.5, 10.5, 29.0], "elements": "Si O O Si O O Si O O O O O O O O O O O Si Si O Si O O O O Si Si O O Si O O Si Si O Si O Si Si O O O O Si Si O O O O O O O Si Si O O O Si Si Si O O Si O O O Si O O O Si O O O O Hf O O O O Hf O O O O Hf O O O O O O Hf O Hf O O Hf O O O O Hf Hf Hf Hf Hf O Hf Hf Hf Hf O Hf Hf Hf O Hf O O O O Hf O Hf O O O O O O O O O O Hf O O Hf O Hf O O O Sr O Al Sr O O Sr O O Sr Sr O O Al Sr O", "tags": "00100110100011011001000010011011101100100111100001101101110010010111010111121121111211222212122221221222112121112122112211122111221212221122211211111111111111111", "positions_angstrom": [[9.808, 4.388, 6.07], [6.827, 3.411, 7.864], [9.412, 6.749, 12.223], [0.954, 9.727, 6.518], [6.502, 7.398, 5.522], [2.949, 8.274, 9.324], [3.005, 4.508, 9.235], [2.878, 5.903, 8.426], [8.588, 7.555, 9.867], [0.759, 0.532, 5.532], [5.803, 4.938, 6.074], [9.678, 7.114, 7.526], [5.356, 5.859, 12.376], [3.798, 1.652, 11.679], [9.866, 4.404, 7.685], [2.475, 9.904, 11.312], [1.832, 4.361, 13.737], [4.779, 7.23, 7.359], [6.358, 0.833, 6.506], [10.037, 1.676, 10.704], [8.28, 4.0, 5.676], [10.03, 7.358, 5.963], [0.396, 3.266, 5.578], [7.738, 0.859, 7.405], [6.171, 4.675, 10.156], [0.888, 8.255, 5.837], [6.811, 3.658, 6.268], [9.914, 7.033, 10.687], [2.746, 7.387, 11.937], [4.859, 0.7, 7.222], [10.492, 4.261, 9.173], [4.993, 6.908, 9.906], [5.745, 3.275, 12.6], [3.263, 0.778, 7.656], [5.83, 3.444, 9.148], [3.548, 4.844, 10.749], [3.914, 7.117, 8.702], [10.159, 9.804, 7.54], [5.455, 1.927, 11.67], [6.037, 6.415, 6.717], [4.265, 3.652, 8.683], [9.498, 6.13, 14.776], [5.937, 2.142, 10.122], [1.565, 3.819, 9.136], [5.006, 5.596, 10.824], [0.844, 1.93, 6.383], [7.196, 6.24, 7.876], [6.655, 10.052, 5.525], [10.175, 5.834, 5.396], [1.174, 1.555, 10.769], [10.394, 5.644, 10.018], [2.39, 1.992, 6.946], [0.577, 8.146, 10.627], [2.655, 0.9, 10.748], [7.415, 8.677, 5.919], [9.478, 1.585, 12.201], [9.734, 3.182, 10.118], [3.233, 0.924, 9.248], [9.21, 0.554, 8.052], [8.287, 7.394, 8.294], [2.244, 3.39, 14.938], [6.299, 2.237, 5.661], [8.869, 8.301, 5.275], [2.225, 8.356, 10.819], [10.222, 1.77, 7.582], [7.687, 5.024, 13.303], [6.158, 0.711, 12.424], [6.066, 4.694, 13.316], [7.6, 8.695, 7.561], [9.271, 0.615, 9.688], [2.43, 9.941, 7.186], [8.484, 6.48, 13.55], [8.544, 8.33, 16.148], [6.339, 5.287, 20.022], [7.17, 2.412, 18.337], [6.2, 8.962, 23.714], [4.774, 3.721, 16.298], [7.701, 10.385, 18.044], [2.702, 8.965, 23.716], [9.187, 2.917, 16.645], [9.489, 5.342, 20.051], [6.433, 8.39, 15.478], [2.687, 4.349, 16.208], [4.446, 6.56, 21.712], [2.865, 5.45, 19.998], [3.923, 8.081, 18.815], [4.445, 2.562, 23.288], [9.698, 6.524, 23.673], [0.948, 9.284, 21.903], [2.698, 3.71, 23.725], [4.407, 5.206, 17.849], [6.196, 1.269, 23.659], [6.257, 7.833, 17.332], [2.699, 10.399, 22.182], [0.941, 1.314, 21.703], [6.2, 10.4, 22.186], [4.444, 1.309, 21.702], [0.42, 7.923, 16.978], [9.7, 10.404, 22.189], [9.7, 8.967, 23.72], [9.606, 2.593, 19.632], [4.449, 9.282, 21.897], [7.949, 1.313, 21.706], [4.45, 7.816, 23.292], [7.594, 1.51, 16.586], [7.946, 6.6, 19.539], [0.946, 2.562, 23.293], [4.663, 6.357, 19.527], [6.193, 3.71, 23.715], [0.891, 1.403, 19.542], [9.766, 4.156, 18.295], [8.017, 1.242, 19.662], [7.951, 7.816, 23.293], [6.082, 0.334, 20.068], [6.197, 5.15, 22.192], [2.697, 5.151, 22.198], [4.151, 1.358, 19.482], [6.223, 2.518, 15.63], [0.949, 7.818, 23.298], [9.696, 1.271, 23.663], [0.704, 0.277, 17.68], [2.592, 0.137, 19.967], [0.951, 2.745, 17.876], [9.698, 5.154, 22.199], [7.952, 6.562, 21.711], [9.536, 9.44, 17.532], [9.747, 0.101, 19.998], [2.543, 2.682, 19.857], [7.949, 4.036, 21.906], [7.953, 9.285, 21.9], [4.108, 2.659, 17.897], [2.699, 6.523, 23.669], [6.288, 7.822, 19.999], [2.694, 1.268, 23.654], [0.948, 4.037, 21.911], [6.202, 6.52, 23.663], [5.766, 9.189, 18.679], [4.453, 8.577, 15.11], [4.444, 4.033, 21.9], [7.947, 2.564, 23.292], [9.696, 3.713, 23.725], [2.581, 4.145, 18.391], [4.478, 0.074, 17.946], [0.944, 6.565, 21.715], [5.38, 5.018, 14.741], [8.244, 10.322, 13.284], [8.687, 5.802, 17.601], [9.522, 6.874, 16.406], [10.05, 3.674, 13.473], [9.362, 0.525, 15.941], [7.444, 7.69, 13.778], [3.281, 6.432, 13.917], [0.895, 5.251, 18.094], [1.014, 2.324, 15.133], [4.652, 0.527, 14.322], [0.96, 7.214, 19.472], [3.662, 2.59, 14.883], [6.75, 10.327, 15.327], [0.119, 1.736, 16.542], [2.722, 9.17, 17.07], [9.133, 8.137, 19.048]]}, "structure_after_r2SCAN": {"cell_angstrom": [10.5, 10.5, 29.0], "elements": "Si O O Si O O Si O O O O O O O O O O O Si Si O Si O O O O Si Si O O Si O O Si Si O Si O Si Si O O O O Si Si O O O O O O O Si Si O O O Si Si Si O O Si O O O Si O O O Si O O O O Hf O O O O Hf O O O O Hf O O O O O O Hf O Hf O O Hf O O O O Hf Hf Hf Hf Hf O Hf Hf Hf Hf O Hf Hf Hf O Hf O O O O Hf O Hf O O O O O O O O O O Hf O O Hf O Hf O O O Sr O Al Sr O O Sr O O Sr Sr O O Al Sr O", "tags": "00100110100011011001000010011011101100100111100001101101110010010111010111121121111211222212122221221222112121112122112211122111221212221122211211111111111111111", "positions_angstrom": [[9.808, 4.388, 6.07], [6.827, 3.411, 7.864], [9.476, 6.609, 12.142], [0.954, 9.727, 6.518], [6.502, 7.398, 5.522], [2.963, 8.276, 9.334], [2.994, 4.495, 9.222], [2.878, 5.903, 8.426], [8.61, 7.532, 9.862], [0.759, 0.532, 5.532], [5.803, 4.938, 6.074], [9.678, 7.114, 7.526], [5.345, 5.713, 12.359], [3.743, 1.613, 11.608], [9.866, 4.404, 7.685], [2.512, 9.854, 11.358], [1.713, 3.719, 13.534], [4.779, 7.23, 7.359], [6.358, 0.833, 6.506], [9.97, 1.642, 10.71], [8.28, 4.0, 5.676], [10.03, 7.358, 5.963], [0.396, 3.266, 5.578], [7.738, 0.859, 7.405], [6.176, 4.623, 10.14], [0.888, 8.255, 5.837], [6.811, 3.658, 6.268], [9.956, 6.977, 10.638], [2.735, 7.319, 11.924], [4.859, 0.7, 7.222], [10.505, 4.215, 9.161], [4.992, 6.87, 9.904], [5.759, 3.091, 12.465], [3.263, 0.778, 7.656], [5.823, 3.403, 9.134], [3.53, 4.826, 10.74], [3.914, 7.117, 8.702], [10.159, 9.804, 7.54], [5.411, 1.778, 11.559], [6.037, 6.415, 6.717], [4.265, 3.652, 8.683], [9.475, 5.765, 14.601], [5.9, 2.051, 10.02], [1.576, 3.768, 9.102], [5.012, 5.543, 10.8], [0.844, 1.93, 6.383], [7.196, 6.24, 7.876], [6.655, 10.052, 5.525], [10.175, 5.834, 5.396], [1.097, 1.439, 10.759], [10.467, 5.635, 9.929], [2.39, 1.992, 6.946], [0.585, 8.132, 10.614], [2.593, 0.851, 10.729], [7.415, 8.677, 5.919], [9.346, 1.481, 12.168], [9.73, 3.144, 10.091], [3.183, 0.873, 9.239], [9.21, 0.554, 8.052], [8.287, 7.394, 8.294], [2.245, 2.705, 14.653], [6.299, 2.237, 5.661], [8.869, 8.301, 5.275], [2.227, 8.312, 10.826], [10.222, 1.77, 7.582], [7.666, 4.789, 13.143], [6.043, 0.458, 12.178], [6.053, 4.477, 13.223], [7.6, 8.695, 7.561], [9.222, 0.585, 9.674], [2.43, 9.941, 7.186], [8.495, 6.22, 13.388], [8.326, 7.784, 16.036], [6.121, 4.636, 19.734], [7.388, 2.024, 18.018], [6.007, 8.311, 23.426], [4.725, 3.207, 16.068], [7.529, 9.912, 17.736], [2.509, 8.314, 23.427], [9.235, 2.396, 16.148], [9.304, 4.685, 19.763], [6.297, 8.016, 15.201], [2.588, 3.66, 15.954], [4.254, 5.908, 21.423], [2.667, 4.815, 19.704], [3.701, 7.496, 18.598], [4.252, 1.911, 22.999], [9.505, 5.872, 23.384], [0.756, 8.633, 21.614], [2.506, 3.059, 23.437], [4.211, 4.691, 17.549], [6.003, 0.618, 23.37], [5.96, 7.391, 16.999], [2.506, 9.748, 21.894], [0.748, 0.663, 21.414], [6.008, 9.749, 21.897], [4.252, 0.658, 21.414], [0.237, 7.37, 16.824], [9.507, 9.753, 21.9], [9.507, 8.316, 23.432], [9.548, 1.972, 19.434], [4.257, 8.631, 21.608], [7.756, 0.662, 21.418], [4.257, 7.165, 23.004], [7.545, 1.016, 16.257], [7.752, 5.925, 19.275], [0.753, 1.911, 23.004], [4.459, 5.751, 19.259], [6.0, 3.059, 23.427], [0.762, 0.77, 19.264], [9.565, 3.471, 18.009], [7.885, 0.683, 19.374], [7.758, 7.165, 23.005], [5.922, -0.221, 19.76], [6.004, 4.499, 21.903], [2.504, 4.5, 21.91], [3.988, 0.77, 19.218], [6.336, 2.264, 15.406], [0.756, 7.167, 23.009], [9.504, 0.62, 23.375], [0.58, -0.352, 17.415], [2.424, -0.485, 19.713], [0.815, 2.094, 17.598], [9.506, 4.502, 21.91], [7.759, 5.911, 21.422], [9.361, 8.882, 17.406], [9.546, -0.547, 19.621], [2.388, 2.064, 19.555], [7.756, 3.385, 21.617], [7.76, 8.634, 21.612], [4.137, 2.141, 17.704], [2.506, 5.872, 23.38], [6.101, 7.176, 19.689], [2.502, 0.617, 23.365], [0.755, 3.386, 21.622], [6.009, 5.869, 23.375], [5.503, 8.591, 18.445], [4.316, 8.073, 14.758], [4.251, 3.382, 21.612], [7.754, 1.913, 23.004], [9.503, 3.062, 23.436], [2.419, 3.526, 18.09], [4.249, -0.503, 17.68], [0.752, 5.914, 21.426], [5.296, 4.682, 14.627], [8.117, 10.033, 12.987], [8.479, 5.162, 17.331], [9.336, 6.35, 16.278], [9.819, 3.258, 13.817], [9.26, -0.045, 15.658], [7.433, 7.418, 13.554], [3.11, 5.891, 13.694], [0.694, 4.59, 17.781], [1.128, 1.527, 14.879], [4.294, -0.18, 13.728], [0.779, 6.534, 19.189], [3.734, 2.029, 14.583], [6.551, 9.958, 14.993], [0.096, 1.077, 16.239], [2.551, 8.567, 16.775], [8.918, 7.482, 18.817]]}, "run_times": ["melt and quench of 2 cells with the learned potential PET-MAD, 64 runs (161 atoms): 2,512 to 5,317 s each on 4 vCPUs (AMD EPYC, Intel Xeon).", "r²SCAN relaxation, 128 runs (161 atoms): 124 to 1,238 s each on 16 vCPUs (AMD EPYC, Intel Xeon).", "HSE06 single point, 4 runs (161 atoms): 548 to 778 s each on 16 vCPUs (AMD EPYC, Intel Xeon)."]}